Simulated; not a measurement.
{"formula": "Co2Si", "space_group": "Pnma", "property": "vacancy", "of": {"defect": "Si vacancy", "charge": 0}, "method": {"name": "r²SCAN supercell, relaxed in a fixed cell", "program": "dft", "known_error": "In 25 pure metals the vacancy's energy was 0.3 eV from the measured one on average and up to 1.1 eV off; no alloy or metallic compound was checked, and of magnetic compounds only two oxides, whose O vacancies were 0.3 and 0.9 eV too high."}, "notes": ["It is in a ferromagnetic supercell of 72 atoms that repeats every 9.3 Å.", "In the compound the chemical potential of Si is at most its element's, and wherever it is lower, the vacancy costs less by as much.", "The remaining notes are on the crystal's structure and ground state.", "r²SCAN puts the magnetic metals Cr, Fe and Co too low in energy beside many of their compounds, so one that has been made can seem unstable, most of all where that element is among its competing phases.", "r²SCAN can give a metal moments that are too large, or that the real one lacks, and can choose the wrong order."], "caution": "The crystal's structure or ground state is in some doubt; see the notes after the results.", "values": {"formation_energy_with_its_atom_put_in_its_element_eV": 2.8, "the_same_with_no_atom_moved_eV": 3.28, "element_as": "Si (space group Fd-3m)", "change_of_net_moment_muB": 4.5}, "structure": {"cell": {"a": 4.853, "b": 3.705, "c": 6.966}, "sites": [["Co", "4c", 0.0353, 0.25, 0.2211], ["Co", "4c", 0.1726, 0.25, 0.5633], ["Si", "4c", 0.201, 0.25, 0.8961]], "relaxed_in": "r²SCAN", "starting_structure": "a measured one from the Crystallography Open Database"}, "ground_state": {"method": "r²SCAN", "program": "dft", "energy_above_hull_meV_per_atom": 4, "magnetic_order": "ferromagnetic"}, "notes_on_the_results": {"notes": ["Relaxing moves the nearest atoms: 10 Co by between 0.23 Å inwards and 0.02 Å outwards.", "A learned potential (PET-OMat) gave DFT its first guess, and found no other low minimum by pushing the atoms around this vacancy.", "The remaining notes are on the crystal's structure and ground state.", "Learned potentials relaxed some other structures of this formula and put them higher, and DFT didn't calculate them, so one may still be lower."]}, "run_times": {"this_property": ["The learned potential PET-OMat, relaxations of a supercell with a vacancy (71 atoms, 1 defect position): 27 s on 16 vCPUs (AMD EPYC).", "r²SCAN relaxation in a fixed cell, 2 runs (24 k-points, spin-polarised): 3.8 min (72 atoms, 4 steps) and 5.6 min (71 atoms, 6 steps) on 16 vCPUs (AMD EPYC).", "r²SCAN single point, 2 runs (spin-polarised): 69 s (12 atoms, 1,152 k-points) and 3.2 min (71 atoms, 24 k-points) on 16 vCPUs (AMD EPYC).", "r²SCAN single point (12 atoms, 144 k-points, spin-polarised): 10 s on 4 vCPUs (AMD EPYC 9R45).", "r²SCAN single point (71 atoms, 192 k-points, spin-polarised): 9.1 min on 32 vCPUs (AMD EPYC).", "Together these used 8.6 vCPU-hours.", "Its runs, timed or not, include those on the perfect crystal, but not any shared ones behind its element's energy."]}}